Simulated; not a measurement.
{"formula": "NdPd2O4", "space_group": "I4_1/a", "property": "plasma frequency and Fermi velocity", "method": {"name": "r²SCAN", "program": "Our DFT code and BoltzTraP2 26.3.1", "known_error": "In our tests on 28 metals, its plasma frequencies missed the measured ones by 13% in the median and were mostly too high, most of all in the magnets Fe and FeSn, at 1.7 and 2.6 times the measured."}, "notes": ["BoltzTraP2 interpolated the bands from 1234 irreducible k-points. The sums over the Fermi surface are at 300 K, without spin–orbit coupling. The plasma frequency is Drude's, unscreened. All electrons are taken to have one mean free path λ, which isn't calculated. Correlations that make electrons heavier are left out.", "The remaining notes are on the crystal's structure and ground state.", "Nd is calculated as trivalent, with its 4f electrons held in the core, so their moment and levels are left out. Its PAW file is pslibrary's, regenerated with an added f projector that was set by agreement with VASP."], "structure": {"origin_choice": 2, "cell": {"a": 5.87, "c": 10.19}, "sites": [["Nd", "4a", 0, 0.25, 0.125], ["Pd", "8d", 0, 0, 0.5], ["O", "16f", 0.1496, 0.0492, 0.3243]], "relaxed_in": "r²SCAN", "starting_structure": "a calculated one from the Materials Project"}, "values": {"plasma_frequency_eV": 2.27, "rms_fermi_velocity_1e5_m_per_s": 1.83, "resistivity_times_mean_free_path_1e-16_ohm_m2": 24.1, "lowest_plasma_frequency_eV": 0.53, "highest_plasma_frequency_eV": 2.75, "resistivity_times_mean_free_path_along_best_axis_1e-16_ohm_m2": 16.8, "resistivity_times_mean_free_path_along_worst_axis_1e-16_ohm_m2": 176}, "ground_state": {"method": "r²SCAN", "program": "our DFT code", "energy_above_hull_meV_per_atom": 0, "magnetic_order_without_4f_moments": "none"}, "notes_on_the_results": {"notes": ["The plasma frequency is 2.75 eV in the ab plane and 0.53 along c, with a root mean square of 2.27. On their own k-mesh, these sums have 0.74 states per eV and atom at the Fermi level.", "The resistivity times λ is 16.8 × 10⁻¹⁶ Ω m² in the ab plane and 176 along c, with a harmonic mean of 24.1."]}, "run_times": {"this_property": ["Our DFT code, r²SCAN single point with band energies, 8 runs (14 atoms, 245 k-points): from 10 s (bands at 67 k-points) to 29 s (bands at 617 k-points) on 16 vCPUs (AMD EPYC), summing to 2.9 min.", "BoltzTraP2, band interpolation and Boltzmann transport, 4 runs (14 atoms, 5 bands): from 3 s (67 irreducible k-points) to 8 s (1,234 irreducible k-points) on 4 vCPUs (AMD EPYC), summing to 17 s.", "Together these used 47 vCPU-minutes."]}}